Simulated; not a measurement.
{"formula": "IrTaO4", "space_group": "I4_1md", "property": "second-order optical susceptibility", "method": {"name": "r²SCAN perturbation theory to third order, for the electrons at low frequency with the ions held", "program": "The DFT code, with our own scripts for the figures over directions", "known_error": "In our tests on CdTe, ZnGeP₂, GaAs and ZnO, whose gaps in r²SCAN are under 1.5 eV, the largest entries were 1.2, 1.2, 1.35 and 3.2 times those measured with infrared light (ZnO's by Zu et al., arXiv:2304.14532), and a smaller entry was far rougher."}, "notes": ["The response has local fields but no excitons, and keeps r²SCAN's own gap, which is about 1.6 eV on its k-mesh, though a mesh can miss the band edges.", "d is half of χ⁽²⁾, in Voigt's notation with x, y and z along a, b and c. Symmetry, and Kleinman's at low frequency, gives the entries that aren't listed, and all change sign in the inverted crystal.", "A powder's d is Kurtz and Perry's root mean square over orientations, which ignores phase matching. The largest d is a size, without its sign.", "The values leave out spin–orbit coupling.", "The remaining notes are on the crystal's structure and ground state.", "In our tests on compounds of Rh, Ir, Pd, Pt or Au with oxygen or a halogen, the gap in r²SCAN was typically 30 to 50% narrower than HSE06's, which may itself be too wide.", "With spin–orbit coupling a gap in r²SCAN is usually too narrow, so it needn't be nearer the real one than the gap without."], "values": {"powder_d_pm_per_V": 35.8, "largest_d_with_pump_and_harmonic_polarised_alike_pm_per_V": 42.5, "light_polarised_for_that_d": "at θ = 52° from z, at any φ", "d_pm_per_V": {"d31": -34.2, "d33": -14.1}, "refractive_indices_for_light_polarised": {"across c": 2.784, "along c": 2.804}, "miller_ratio_pm_per_V": 0.114}, "structure": {"cell": {"a": 6.756, "c": 5.97}, "sites": [["Ir", "4a", 0, 0, 0], ["Ta", "4a", 0, 0, 0.4809], ["O", "8b", 0, 0.1978, 0.7387], ["O", "8b", 0, 0.2054, 0.2591]], "relaxed_in": "r²SCAN", "starting_structure": "a calculated one from the Alexandria database"}, "ground_state": {"method": "r²SCAN", "program": "dft", "energy_above_hull_meV_per_atom": 95, "magnetic_order": "none"}, "notes_on_the_results": {"notes": ["Miller's ratio is the powder's d over the cube of the mean linear susceptibility. The run bounds its own numerical error at 0.04 pm/V in an entry of d."]}, "run_times": {"this_property": ["r²SCAN DFPT Raman tensors and χ⁽²⁾ with their ground state (12 atoms, 4×4×4 k-mesh, 5×5×5 k-mesh for the density and further k-points of its own for the field's response): 90 s on 16 vCPUs (AMD EPYC)."]}}